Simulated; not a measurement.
{"fragment": "CH2C", "formula": "C2H2", "face": "ZrSi₂(021)", "about": "Part of a network of reactions for the thermal atomic layer deposition of ZrSi2 on itself. The slab was cut from the crystal at rev-vdW-DF2's lattice (a = 3.698, b = 14.789, c = 3.674 Å), and is 8.9 Å thick, with its lowest 56% of atoms held and Si outermost. In rev-vdW-DF2 it had the lowest surface energy, by only 2.8%, of 36 endings of 9 low-index faces that aren't polar, each in its smallest cell, at chemical potentials midway between those of the film's equilibria with its two neighbouring solids. In rev-vdW-DF2's tests of this slab with Cl, CO and an adatom, a finer k-mesh than the energies' moved an energy of adsorption by up to 0.02 eV (1.3%), a wider cell (where the site was the same) by 0.03 eV (2.3%), and more held layers by 0.10 eV (7.1%), where the percentages are of those energies' mean size. By rev-vdW-DF2's static energies this ending would take up more Si even at the film's Si-poor limit, so a lone fragment here binds to a face that would probably be partly covered.", "method": "Plane-wave PAW DFT. rev-vdW-DF2 made the structures and vibrations, from starts that learned potentials proposed, and r²SCAN+rVV10, optB88-vdW and RPBE are single points on those structures. optB88-vdW is close kin to rev-vdW-DF2, so their agreement shows little, and RPBE has no dispersion, so it binds large fragments too weakly. A star marks what is adsorbed. Each fragment is alone in its cell on a clean face, where a film that grows is crowded and rough. Energies are electronic, with no zero-point energy unless they say so. The slab is Zr18Si36, with its lowest 30 atoms held, in a cell of 0.92 nm² by 25 Å, with a dipole correction. Its k-mesh is 2×2 shifted for structures and 3×3 for energies, which are extrapolated from a Gaussian smearing of 0.2 eV. Each energy had a search for lower electronic states. rev-vdW-DF2's also tested for a magnet, and the other methods have spin only where it found one. Free molecules and solids were relaxed in rev-vdW-DF2 too, in cells and meshes of their own, and each method has one cutoff for them and the slab. Atoms count as bonded within 1.22 times the sum of their covalent radii plus 0.1 Å, and hollows of different stacking aren't told apart. Wavenumbers are with the slab held still, so by the reduced mass the stretch of a bond to one of its atoms is too low, by up to about half where that atom is much the lighter.", "search": "The learned potential PET-MAD relaxed 40 starts, which were made by docking it at random sites. It then tried 16 changes to the lowest. Another learned potential relaxed 96 more starts. DFT relaxed 4 of the proposed structures.", "known_errors": ["Against 9 binding energies of H, O and small molecules on Ru, Rh and Ir, derived from measurements, the mean absolute error was 0.33 eV (29% of the mean size) in rev-vdW-DF2, 0.49 (43%) in r²SCAN+rVV10, 0.33 (29%) in optB88-vdW and 0.29 (25%) in RPBE. In rev-vdW-DF2, all of them were too strong. RPBE's error is mostly that of NH₃ and two alkanes, which it binds too weakly or not at all. In rev-vdW-DF2, 7 differences between them of over 0.2 eV (0.61 on average) were 25% off, and 100% had the right sign. So rev-vdW-DF2 missed our pass mark (0.2 eV and 25%, with differences under 50% off and 85% right in sign). Trends between faces are barely tested. No measured case had a halogen, a precursor or a large ligand, or was on Mo or a compound.", "A random 75 early fragments were searched again, about three times as hard and from another seed. In rev-vdW-DF2 that found a state over 0.1 eV lower (3% of a mean formation energy) in 6 of them, by at most 0.8 eV. The larger ones among them had had about 50 to 65 starts on PET-MAD, where later ones have 112."], "formation_energy_eV": {"reaction": "2 CH4(g) → CH2C* + 3 H2(g)", "rev-vdW-DF2": 2.18, "r²SCAN+rVV10": 2.5, "optB88-vdW": 2.16, "RPBE": 2.92, "range": "0.76 eV, 31% of their mean size (0.34 eV without RPBE)", "signs": "agree"}, "in_rev-vdW-DF2": {"bonded": "C to 1 Si and 2 Zr; C to 1 Zr", "bonds_to_the_slab_Å": {"C1–Si(s)": [1.84], "C1–Zr(s)": [2.32, 2.43], "C2–Zr(s)": [2.65]}, "own_bonds_Å": {"C1–C2": 1.38, "C2–H3": 1.1, "C2–H4": 1.1}, "bader_charge_e": -1.34, "bader_charges_e": {"C1": -1.26, "C2": -0.15, "H3": 0.04, "H4": 0.04}, "work_function_eV": {"clean": 4.95, "with_it": 4.71}, "d_band_centre_of_the_bonded_atoms_when_clean_eV": 1.31, "largest_move_of_a_slab_atom_Å": 0.22, "wavenumbers_cm-1": "177 214 342 390 476 625 867 1004 1315 1441 2961 3030", "poses_and_their_eV_above_it_on_the_structures_mesh": [["C to 1 Si and 2 Zr; C to 1 Zr", 0.0], ["C to 2 Si and 2 Zr; C to 1 Si", 0.05], ["C to 2 Si and 2 Zr; C to 1 Si", 0.17], ["C to 2 Si and 2 Zr; C to 1 Zr", 0.23]], "structure_Å": "C1 0.00 0.00 0.50; C2 0.26 -1.10 1.30; H3 1.30 -1.38 1.52; H4 -0.49 -1.57 1.95; Zr(s) 1.15 1.31 -1.02; Zr(s) -0.85 -1.68 -1.04; Si(s) -1.55 0.92 0.10"}, "run_times": ["a search for a fragment's poses with the learned potential PET-MAD (58 atoms): 118 s on 16 vCPUs (AMD EPYC).", "relaxations with a learned potential, and not DFT (58 atoms): 10 s on one shared H100.", "rev-vdW-DF2 relaxation of a slab, 5 runs (54 to 58 atoms): 18 to 77 s each on 16 vCPUs (AMD EPYC).", "rev-vdW-DF2 single point on a slab, with a search for lower electronic states, 4 runs (54 to 58 atoms): 11 to 165 s each on 16 vCPUs (AMD EPYC, Intel Xeon).", "r²SCAN+rVV10 single point on a slab, with a search for lower electronic states, 2 runs (54 to 58 atoms): 78 to 105 s each on 16 vCPUs (AMD EPYC, Intel Xeon).", "optB88-vdW single point on a slab, with a search for lower electronic states, 2 runs (54 to 58 atoms): 50 to 80 s each on 16 vCPUs (Intel Xeon).", "RPBE single point on a slab, with a search for lower electronic states, 2 runs (54 to 58 atoms): 16 to 26 s each on 16 vCPUs (AMD EPYC, Intel Xeon).", "rev-vdW-DF2 force constants of an adsorbate by finite differences in the DFT code (58 atoms): 157 s on 16 vCPUs (AMD EPYC)."]}